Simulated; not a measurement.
{"formula": "CuFe2S3", "space_group": "Pnma", "property": "the elastic constants, and the bulk, shear and Young's moduli", "method": {"name": "small strains, starting from the crystal as relaxed in LAK", "program": "VASP 6.6.1", "run_in": "LAK", "as_run": ["VASP strained the relaxed crystal, in LAK."], "in_general": "The cell is strained slightly along each independent direction, its atoms are relaxed, and the elastic constants are read from the stresses, in the ground state's own method and magnetic order. The moduli are Hill's means for a dense polycrystal at 0 K. They say how a perfect crystal gives at first, and nothing of when it yields or breaks. Our DFT code, VASP or ABINIT gives the forces and stresses, and our own scripts fit the constants to them. Outside our DFT code they also relax the atoms, and they correct VASP's stress for its cutoff."}, "notes": ["VASP strained the relaxed crystal, in LAK."], "caution": "Some of these results are doubtful; see the notes after them.", "values": {"bulk_modulus_in_GPa": 66, "shear_modulus_in_GPa": 25, "Young's_modulus_in_GPa": 67}, "structure": {"cell": {"a": 6.352, "b": 11.301, "c": 6.573}, "sites": [["Cu", "4c", 0.1295, 0.25, 0.0864], ["Fe", "8d", 0.1388, 0.0859, 0.5828], ["S", "4c", 0.263, 0.25, 0.4145], ["S", "8d", 0.2286, 0.5859, 0.4102]], "relaxed_in": "LAK", "starting_structure": "a measured one from the Crystallography Open Database"}, "notes_on_the_results": {"notes": ["Elastic constants in GPa (atoms relaxed under strains of about 1%, x along a and y in the plane of a and b): C₁₁ = 112, C₁₂ = 41.9, C₁₃ = 47.9, C₂₂ = 102, C₂₃ = 49.0, C₃₃ = 103, C₄₄ = 27.2, C₅₅ = 22.9, C₆₆ = 18.7.", "A polycrystal, by Hill's mean: bulk modulus 66.0 GPa, shear modulus 25.2 GPa, Young's modulus 67.1 GPa, Poisson's ratio 0.33.", "The constants are rough, as the different strains' results disagree by up to 7 GPa."], "on_the_method": {"caveats": ["The constants are rough, as the different strains' results disagree by up to 7 GPa."]}}, "run_times": {"this_calculation": ["The learned potential PET-OMat, finite-difference Hessian to precondition DFT's relaxation, 7 runs (24 atoms): 11 to 14 s each on 4 vCPUs (AMD EPYC), summing to 89 s.", "VASP, LAK relaxation in a fixed cell for the elastic constants, 7 runs (24 atoms, 48 k-points, spin-polarised): from 79 min (11 steps) to 3.2 h (17 steps) on 32 vCPUs, summing to 13 h.", "Together these used 416 vCPU-hours."]}}